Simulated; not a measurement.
{"formula": "K2BC3N3", "space_group": "Fdd2", "property": "electric field gradients and quadrupole couplings", "method": {"name": "r²SCAN", "program": "dft", "known_error": "In our tests on 74 crystals, 83 quadrupole couplings of various elements lay typically 10% from the measured ones, and within 25% four times in five, though small ones can be far off."}, "notes": ["The gradients are for atoms at rest. Vzz is the tensor's principal value of largest size. A coupling is the size of eQVzz/h, for the isotope's tabulated quadrupole moment Q (Stone, IAEA, INDC(NDS)-0833, 2021). A site's number counts its element's sites in the structure's order.", "The remaining notes are on the crystal's structure and ground state.", "The gap in r²SCAN is typically 20 to 30% too narrow, by our tests."], "caution": "Some of these results are doubtful; see the notes after them.", "structure": {"cell": {"a": 10.708, "b": 13.32, "c": 8.961}, "sites": [["K", "16b", 0.0854, 0.2055, 0], ["B", "8a", 0, 0, 0.2913], ["C", "8a", 0, 0, 0.124], ["C", "16b", 0.1008, 0.4441, 0.8738], ["N", "8a", 0, 0, 0.9925], ["N", "16b", 0.0675, 0.1521, 0.6853]], "relaxed_in": "r²SCAN", "starting_structure": "a calculated one from the Materials Project"}, "values": {"sites": {"K": {"Vzz_1e21_V_per_m2": -1.69, "asymmetry": 0.19, "isotope": "39K", "quadrupole_coupling_size_MHz": 2.46, "highest_NQR_line_MHz": 1.24}, "B": {"Vzz_1e21_V_per_m2": -0.84, "asymmetry": 0.0, "Vzz_axis": "at 90° to its shortest bond (to C)", "isotope": "11B", "quadrupole_coupling_size_MHz": 0.828, "highest_NQR_line_MHz": 0.414}, "C1": {"Vzz_1e21_V_per_m2": -5.26, "asymmetry": 0.23}, "C2": {"Vzz_1e21_V_per_m2": -5.29, "asymmetry": 0.18}, "N1": {"Vzz_1e21_V_per_m2": 6.23, "asymmetry": 0.91, "isotope": "14N", "quadrupole_coupling_size_MHz": 3.08, "highest_NQR_line_MHz": 3.01}, "N2": {"Vzz_1e21_V_per_m2": -6.2, "asymmetry": 0.94, "isotope": "14N", "quadrupole_coupling_size_MHz": 3.06, "highest_NQR_line_MHz": 3.02}}}, "ground_state": {"method": "r²SCAN", "program": "dft", "energy_above_hull_meV_per_atom": 344, "magnetic_order": "none"}, "notes_on_the_results": {"notes": ["Among the atoms of B, Vzz lies along 2 different directions.", "By Löwdin's projections, B's p orbital along the axis of Vzz holds 1.13 electrons, and the two across it 0.82 each on average. These counts move charge from anions to cations, so they compare only between sites with like neighbours, and to about 0.03 electron. In our tests such counts followed large changes of a gradient, but not always those of about 10%.", "Where the asymmetry is near 1, Vzz's sign and axis say little."]}, "run_times": {"this_property": ["r²SCAN single point with electric field gradients (18 atoms, 147 k-points): 29 s on 4 vCPUs (AMD EPYC).", "r²SCAN single point (18 atoms, 147 k-points): 45 s on 4 vCPUs (AMD EPYC).", "Together these used 4.9 vCPU-minutes."]}}